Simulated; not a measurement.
{"material": "amorphous SiO₂/largely crystalline HfO₂ with an oxide layer of 75% Nb and 25% Ba", "family": "dipole layers between amorphous silica and largely crystalline hafnia", "design": {"dopant": "Nb", "codopant": "Ba", "share": 25}, "added_cations_1e14_per_cm2": {"Ba": 1.81, "Nb": 5.44}, "method": "Learned potentials made this structure. NEP89 quenched the two films, and PET-MAD relaxed them, and then, with every mass set to 25 u, melted the middle of the stack at 5000 K, held it at 3200 K for 4.5 ps, cooled it to 1400 K in 9 ps and then to 100 K, and relaxed it. r²SCAN at 500 eV (PAW, Γ point, dipole correction) then relaxed it for up to 12 steps, towards 0.12 eV/Å. Atoms tagged 0 stayed where the potentials put them, and those tagged 2 moved as one body. The undoped stacks' and crystalline oxides' values were calculated beforehand in the DFT code, with the same PAW files. A threshold shift is the vacuum step of a blank, which is the same stack with a layer of HfO₂, less this stack's.", "check_against_measurements": "This method missed its check: for six elements, differences between mean shifts were 0.32 V off, where 0.25 was allowed and predicting no change gives 0.44. That supports a large change's direction, and not its size. The other quantities are unchecked. No measured shift was compared for Ba. No measured shift was compared for Nb.", "limits": "There is no silicon channel, gate metal or fixed charge, and the layer was put at the interface by hand. The potentials have no explicit long-range electrostatics. PET-MAD's energies favour large dipoles more than r²SCAN's do, so it probably exaggerates differences between layers. The slab's free faces can set its gap. The melt's height is fixed by an assumed volume for each oxide, which the added thickness mostly repeats.", "note": "This is one small glass. Its step scatters from glass to glass by 0.6 to 1.2 V, depending on the layer, so only the mean of many is a prediction. A state's shares are as the DFT code divides it among the atoms, and another division would give other shares.", "zero_of_the_shifts": "The blank only adds HfO₂ to HfO₂, which should shift nothing, yet its vacuum step lies 0.26 ± 0.05 V from that of the stack with no layer, for an unknown cause. So the zero of these shifts is unsure by about that much, and those from the blank were mostly more negative than the measured ones.", "threshold_shift_of_all_cells_V": {"mean": -0.672, "standard_error": 0.066, "cells": 127, "mean_from_the_stack_with_no_layer": -0.406}, "r2SCAN": {"vacuum_step_hafnia_less_silica_eV": -0.596, "slab_gap_eV": 3.111, "highest_filled_state_shares": {"Si": 0.0, "O": 0.96, "Hf": 0.04, "Nb": 0.0, "Ba": 0.0}, "lowest_empty_state_shares": {"Si": 0.03, "O": 0.32, "Hf": 0.0, "Nb": 0.64, "Ba": 0.0}, "threshold_shift_V": -0.256, "largest_force_left_eV_per_angstrom": 0.104, "dopants": {"Ba": {"effective_coordination_number": 6.63, "oxygen_bond_angstrom": 2.738, "share_of_its_oxygens_on_Si": 0.47, "share_of_its_oxygens_on_Hf": 0.73}, "Nb": {"effective_coordination_number": 4.97, "oxygen_bond_angstrom": 1.937, "share_of_its_oxygens_on_Si": 0.31, "share_of_its_oxygens_on_Hf": 0.62}}, "Si_O_Si_bridges": 41, "oxygens_on_one_Si": 14, "O_O_bonds": 0}, "structure_from_the_learned_potentials": {"cell_angstrom": [10.5, 10.5, 30.0], "elements": "Si O Si O O O O O O Si O O O O Si Si O Si O Si O O O O Si O Si Si O O Si O O Si Si Si O O O Si O Si O O O Si Si Si Si O O O O O O O O O O O Si Si O O Si O O Si O O O O O O O Hf Hf O O Hf O O O Hf O O Hf O Hf O O Hf O Hf O O Hf Hf O O Hf O O Hf O O O O Hf Hf Hf O O O O O Hf O Hf O O O O O O O O Hf Hf O O O Hf Hf Hf O O O O O O Hf Hf O O Nb Nb O Nb O O Ba O O O O Ba O O O Nb O O O O Nb Nb O O", "tags": "0001010000110101000111100111100111110110010100100001100100011101111000111121211111212121212121111122121121212222111221222221121112212212122212221111111111111111111111111", "positions_angstrom": [[9.522, 5.212, 6.566], [1.116, 10.161, 7.777], [8.882, 2.516, 6.559], [9.898, 1.439, 13.343], [2.77, 6.05, 5.734], [6.039, 4.073, 13.301], [8.828, 3.955, 5.782], [6.67, 3.954, 9.132], [2.35, 8.626, 5.852], [1.227, 9.735, 6.187], [8.595, 7.19, 11.763], [2.43, 10.162, 15.557], [7.623, 1.512, 6.292], [4.361, 8.327, 10.207], [9.323, 7.994, 6.506], [3.352, 4.468, 9.354], [2.025, 3.406, 5.471], [4.542, 7.228, 9.017], [2.175, 1.933, 7.522], [9.422, 2.083, 11.924], [8.75, 1.086, 10.826], [0.135, 1.204, 9.206], [0.222, 2.788, 11.274], [5.944, 7.46, 8.198], [6.15, 8.318, 6.818], [2.331, 9.369, 12.638], [7.261, 8.013, 12.3], [0.133, 8.183, 9.432], [2.697, 0.605, 9.863], [8.635, 5.38, 7.934], [1.447, 2.0, 6.065], [3.766, 4.454, 15.213], [6.186, 1.766, 10.85], [4.228, 3.3, 16.346], [9.507, 6.01, 11.108], [1.088, 4.085, 11.668], [1.71, 0.561, 5.344], [4.256, 3.164, 9.682], [7.315, 8.222, 13.892], [3.375, 7.465, 6.302], [9.518, 6.581, 5.724], [7.113, 2.878, 13.42], [7.717, 8.217, 6.398], [4.279, 5.769, 9.655], [3.365, 7.484, 7.927], [2.111, 4.739, 6.447], [9.248, 1.56, 14.862], [8.258, 4.146, 8.909], [6.875, 0.624, 7.458], [3.033, 4.495, 7.743], [9.944, 7.774, 8.012], [8.244, 3.131, 12.289], [0.069, 5.282, 12.135], [5.924, 9.937, 6.91], [8.842, 2.826, 8.157], [9.692, 9.354, 10.016], [4.935, 7.755, 5.847], [0.576, 4.932, 6.946], [10.242, 9.147, 5.818], [0.038, 6.76, 10.148], [9.271, 0.319, 9.484], [5.776, 2.64, 9.564], [5.98, 1.523, 8.451], [6.146, 6.827, 11.982], [6.09, 0.468, 11.854], [8.815, 4.758, 10.319], [6.918, 9.536, 11.674], [1.67, 0.915, 8.674], [10.326, 1.927, 6.187], [8.086, 10.448, 8.304], [1.656, 8.637, 9.892], [6.451, 1.36, 13.213], [4.661, 4.101, 17.637], [1.675, 6.85, 14.655], [1.387, 4.65, 24.652], [2.843, 8.46, 14.501], [8.392, 6.095, 23.121], [5.337, 10.12, 14.762], [6.15, 6.273, 18.9], [0.924, 7.313, 19.265], [8.082, 3.499, 20.279], [4.05, 9.019, 18.888], [6.635, 2.259, 22.646], [10.444, 10.126, 20.515], [1.38, 2.206, 24.589], [7.192, 9.022, 19.328], [3.136, 3.502, 24.228], [9.899, 3.322, 18.598], [6.637, 3.509, 24.232], [2.86, 2.424, 16.434], [4.89, 9.901, 24.648], [2.917, 2.06, 20.225], [10.134, 7.502, 22.631], [3.547, 8.08, 20.667], [6.895, 9.072, 16.548], [2.946, 6.673, 19.235], [6.506, 0.723, 16.019], [5.668, 10.249, 19.389], [6.64, 10.229, 22.835], [8.393, 9.907, 24.646], [4.454, 5.357, 19.156], [3.14, 4.973, 22.836], [8.311, 6.179, 20.948], [6.739, 7.418, 20.415], [10.137, 10.228, 22.824], [5.285, 8.956, 20.998], [3.135, 2.252, 22.64], [1.655, 8.768, 20.638], [4.89, 0.844, 23.126], [10.14, 8.756, 24.214], [1.388, 0.84, 23.113], [10.129, 2.256, 22.634], [7.996, 2.692, 14.805], [1.434, 0.998, 21.032], [1.606, 8.715, 17.748], [8.388, 2.214, 24.598], [4.89, 6.092, 23.125], [4.858, 6.393, 21.032], [3.142, 8.754, 24.218], [6.65, 7.507, 22.639], [3.144, 7.5, 22.636], [3.142, 10.225, 22.828], [4.884, 4.653, 24.656], [10.273, 0.702, 18.806], [10.039, 6.07, 18.527], [1.39, 7.459, 24.584], [2.053, 3.378, 19.048], [6.237, 2.859, 20.762], [1.065, 2.875, 17.31], [8.4, 7.463, 24.596], [6.639, 4.98, 22.842], [5.841, 6.308, 15.073], [8.388, 0.848, 23.12], [1.389, 6.087, 23.117], [9.702, 4.96, 20.062], [4.883, 2.21, 24.602], [8.734, 0.76, 20.866], [4.895, 7.46, 24.594], [8.389, 4.657, 24.653], [10.139, 4.974, 22.832], [5.103, 0.298, 17.472], [6.645, 8.757, 24.224], [10.136, 3.503, 24.224], [1.391, 9.901, 24.639], [4.505, 3.722, 20.376], [3.044, 9.49, 10.917], [3.064, 9.85, 17.418], [8.015, 1.284, 17.459], [5.225, 5.885, 13.363], [2.691, 0.8, 18.61], [3.458, 5.594, 12.978], [3.358, 1.434, 13.86], [1.759, 3.705, 13.126], [5.343, 2.381, 15.634], [4.035, 8.288, 16.195], [8.409, 0.222, 15.156], [9.414, 9.244, 17.032], [1.141, 4.436, 16.005], [9.869, 8.561, 19.521], [4.488, 7.877, 13.639], [8.718, 1.832, 19.08], [2.086, 4.4, 10.409], [4.782, 1.146, 20.888], [0.847, 5.898, 20.807], [6.698, 1.568, 19.412], [5.857, 8.317, 15.252], [2.113, 5.034, 14.522], [4.511, 0.079, 11.802], [10.419, 1.869, 15.934]]}, "structure_after_r2SCAN": {"cell_angstrom": [10.5, 10.5, 30.0], "elements": "Si O Si O O O O O O Si O O O O Si Si O Si O Si O O O O Si O Si Si O O Si O O Si Si Si O O O Si O Si O O O Si Si Si Si O O O O O O O O O O O Si Si O O Si O O Si O O O O O O O Hf Hf O O Hf O O O Hf O O Hf O Hf O O Hf O Hf O O Hf Hf O O Hf O O Hf O O O O Hf Hf Hf O O O O O Hf O Hf O O O O O O O O Hf Hf O O O Hf Hf Hf O O O O O O Hf Hf O O Nb Nb O Nb O O Ba O O O O Ba O O O Nb O O O O Nb Nb O O", "tags": "0001010000110101000111100111100111110110010100100001100100011101111000111121211111212121212121111122121121212222111221222221121112212212122212221111111111111111111111111", "positions_angstrom": [[9.522, 5.212, 6.566], [1.116, 10.161, 7.777], [8.882, 2.516, 6.559], [9.824, 1.374, 13.322], [2.77, 6.05, 5.734], [5.967, 3.98, 13.224], [8.828, 3.955, 5.782], [6.67, 3.954, 9.132], [2.35, 8.626, 5.852], [1.227, 9.735, 6.187], [8.594, 7.159, 11.739], [2.301, 9.971, 15.483], [7.623, 1.512, 6.292], [4.377, 8.336, 10.187], [9.323, 7.994, 6.506], [3.346, 4.458, 9.353], [2.025, 3.406, 5.471], [4.542, 7.228, 9.017], [2.175, 1.933, 7.522], [9.374, 2.047, 11.912], [8.72, 1.052, 10.806], [0.129, 1.192, 9.198], [0.165, 2.754, 11.248], [5.944, 7.46, 8.198], [6.15, 8.318, 6.818], [2.273, 9.336, 12.569], [7.216, 7.936, 12.239], [0.136, 8.166, 9.432], [2.693, 0.613, 9.863], [8.635, 5.38, 7.934], [1.447, 2.0, 6.065], [3.656, 4.301, 15.195], [6.162, 1.732, 10.85], [4.104, 3.101, 16.282], [9.52, 5.988, 11.101], [1.065, 4.025, 11.642], [1.71, 0.561, 5.344], [4.262, 3.166, 9.686], [7.24, 8.09, 13.835], [3.375, 7.465, 6.302], [9.518, 6.581, 5.724], [7.06, 2.814, 13.389], [7.717, 8.217, 6.398], [4.253, 5.772, 9.66], [3.365, 7.484, 7.927], [2.111, 4.739, 6.447], [9.133, 1.47, 14.833], [8.258, 4.146, 8.909], [6.875, 0.624, 7.458], [3.033, 4.495, 7.743], [9.944, 7.774, 8.012], [8.194, 3.092, 12.258], [0.083, 5.248, 12.122], [5.924, 9.937, 6.91], [8.842, 2.826, 8.157], [9.7, 9.337, 10.016], [4.935, 7.755, 5.847], [0.576, 4.932, 6.946], [10.242, 9.147, 5.818], [0.052, 6.739, 10.141], [9.272, 0.296, 9.478], [5.779, 2.634, 9.573], [5.98, 1.523, 8.451], [6.135, 6.745, 11.847], [6.07, 0.414, 11.838], [8.833, 4.736, 10.312], [6.888, 9.478, 11.646], [1.67, 0.915, 8.674], [10.326, 1.927, 6.187], [8.086, 10.448, 8.304], [1.666, 8.614, 9.848], [6.439, 1.276, 13.202], [4.593, 3.807, 17.6], [1.616, 6.738, 14.549], [1.175, 4.324, 24.549], [2.785, 8.328, 14.39], [8.18, 5.769, 23.019], [5.213, 9.944, 14.655], [5.934, 5.982, 18.812], [0.74, 6.98, 19.155], [7.913, 3.178, 20.221], [3.867, 8.733, 18.78], [6.423, 1.933, 22.543], [10.242, 9.761, 20.435], [1.169, 1.88, 24.486], [7.004, 8.711, 19.238], [2.924, 3.176, 24.125], [9.814, 2.974, 18.636], [6.425, 3.183, 24.13], [2.712, 2.261, 16.371], [4.678, 9.574, 24.546], [2.729, 1.77, 20.18], [9.922, 7.176, 22.528], [3.343, 7.774, 20.57], [6.78, 8.91, 16.465], [2.764, 6.381, 19.118], [6.353, 0.539, 15.966], [5.488, 9.942, 19.308], [6.428, 9.903, 22.732], [8.181, 9.581, 24.543], [4.251, 5.048, 19.106], [2.928, 4.647, 22.734], [8.116, 5.864, 20.845], [6.543, 7.106, 20.318], [9.925, 9.902, 22.722], [5.079, 8.65, 20.898], [2.923, 1.926, 22.538], [1.452, 8.453, 20.537], [4.678, 0.518, 23.023], [9.928, 8.43, 24.112], [1.176, 0.514, 23.011], [9.917, 1.93, 22.532], [7.947, 2.658, 14.766], [1.219, 0.686, 20.922], [1.438, 8.423, 17.629], [8.176, 1.888, 24.495], [4.678, 5.765, 23.022], [4.65, 6.088, 20.939], [2.93, 8.428, 24.116], [6.438, 7.181, 22.537], [2.932, 7.174, 22.533], [2.93, 9.899, 22.725], [4.672, 4.326, 24.554], [10.038, 0.311, 18.732], [9.919, 5.662, 18.45], [1.178, 7.133, 24.481], [1.97, 3.159, 18.982], [6.065, 2.545, 20.675], [0.935, 2.803, 17.244], [8.188, 7.137, 24.494], [6.427, 4.654, 22.74], [5.73, 6.158, 14.953], [8.176, 0.522, 23.017], [1.177, 5.76, 23.015], [9.536, 4.631, 20.035], [4.671, 1.883, 24.499], [8.534, 0.417, 20.794], [4.683, 7.134, 24.492], [8.177, 4.331, 24.55], [9.927, 4.648, 22.729], [4.952, 0.068, 17.394], [6.433, 8.431, 24.122], [9.924, 3.177, 24.121], [1.179, 9.574, 24.536], [4.345, 3.425, 20.331], [3.038, 9.478, 10.883], [2.875, 9.6, 17.357], [7.851, 1.107, 17.377], [5.167, 5.795, 13.22], [2.509, 0.539, 18.528], [3.404, 5.436, 12.902], [3.202, 1.295, 13.822], [1.709, 3.578, 13.09], [5.194, 2.183, 15.53], [3.926, 8.082, 16.074], [8.277, 0.136, 15.072], [9.299, 9.033, 16.898], [1.05, 4.364, 15.96], [9.684, 8.213, 19.38], [4.429, 7.747, 13.496], [8.556, 1.511, 19.036], [2.063, 4.34, 10.381], [4.567, 0.836, 20.788], [0.683, 5.605, 20.743], [6.548, 1.224, 19.367], [5.749, 8.153, 15.171], [2.045, 4.918, 14.473], [4.49, 0.034, 11.782], [10.299, 1.753, 15.915]]}, "run_times": ["melt and quench of 2 cells with the learned potential PET-MAD, 64 runs (169 atoms): 2,236 to 5,344 s each on 4 vCPUs (AMD EPYC, Intel Xeon).", "r²SCAN relaxation, 127 runs (169 atoms): 127 to 1,087 s each on 16 vCPUs (AMD EPYC, Intel Xeon).", "HSE06 single point, 4 runs (169 atoms): 777 to 958 s each on 16 vCPUs (Intel Xeon)."]}